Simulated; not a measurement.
{"formula": "SnSe2", "space_group": "R-3m", "property": "vacancy", "of": {"defect": "Se vacancy", "charge": 0}, "method": {"name": "r²SCAN+rVV10 supercell, relaxed in a fixed cell", "program": "dft", "known_error": "In 25 pure metals the vacancy's energy was 0.3 eV from the measured one on average and up to 1.1 eV off, and five vacancies other than O's in compounds with a gap were 0.2 to 1.1 eV too low; no alloy or metallic compound was checked, and of magnetic compounds only two oxides, whose O vacancies were 0.3 and 0.9 eV too high."}, "notes": ["It is in a supercell of 75 atoms that repeats every 12.7 Å.", "In the compound the chemical potential of Se is at most its element's, and wherever it is lower, the vacancy costs less by as much.", "This functional tends to spread electrons that may really be localised, with a distortion and a deep level, and no starting structure was made to localise a single one.", "Only the neutral defect was calculated, though in a crystal with a gap a charged one may cost less.", "The values leave out spin–orbit coupling."], "caution": "Some of these results are doubtful; see the notes after them.", "values": {"formation_energy_with_its_atom_put_in_its_element_eV": 1.12, "the_same_with_no_atom_moved_eV": 1.91, "element_as": "trigonal Se (space group P3_121)", "change_of_net_moment_muB": 0.0}, "structure": {"cell": {"a": 3.824, "c": 19.029}, "sites": [["Sn", "3a", 0, 0, 0], ["Se", "6c", 0, 0, 0.2506]], "relaxed_in": "r²SCAN+rVV10", "starting_structure": "a calculated one from the Alexandria database"}, "ground_state": {"method": "r²SCAN+rVV10", "program": "dft", "energy_above_hull_meV_per_atom": 6, "magnetic_order": "none"}, "notes_on_the_results": {"notes": ["Relaxing moves the nearest atoms: 3 Sn by 0.29 Å outwards.", "The crystal's gap in r²SCAN+rVV10 is 0.55 eV, and the vacancy leaves 2.0 electrons in the conduction band or near it. Electrons or holes crowd the band of so small a cell, and an estimate of that, 0.40 eV, has been taken off the energy. Even so, the vacancy's energy can lie 0.5 eV from a lone one's.", "A learned potential (PET-OMat) gave DFT its first guess. It also pushed the atoms around this vacancy to look for other minima, and the lowest that it reached in that way led DFT to a higher form. Also relaxed: the same site from a pushed guess, 0.84 eV higher (its largest move is Sn's 1.22 Å and its highest filled level lies about 0.2 eV above the valence band).", "The remaining notes are on the crystal's structure and ground state.", "The crystal's relaxation began in space group C2/m with 3 atoms in the primitive cell, and ended within 0.03 Å of the higher symmetry of space group R-3m.", "The crystal lies 6 meV per atom above another structure of this formula, a measured one (COD 1548807) in space group P-3m1.", "At its size, the gap in r²SCAN+rVV10 is typically 20 to 40% too narrow, by our tests, and can be under half the real one."]}, "run_times": {"this_property": ["The learned potential PET-OMat, relaxations of a supercell with a vacancy (74 atoms, 1 defect position): 34 s on 16 vCPUs (AMD EPYC).", "r²SCAN+rVV10 relaxation in a fixed cell, 3 runs (2×2×2 k-mesh): from 74 s (74 atoms, 5 steps) to 2.3 min (74 atoms, 7 steps) on 16 vCPUs (Intel Xeon), summing to 5.3 min.", "r²SCAN+rVV10 single point, 6 runs (74 atoms): from 44 s (2×2×2 k-mesh, spin-polarised) to 2.7 min (3×3×3 k-mesh) on 16 vCPUs (Intel Xeon), summing to 8.9 min.", "r²SCAN+rVV10 single point, 2 runs (3 atoms): 6 s (200 k-points) and 7 s (675 k-points) on 4 vCPUs (Intel Xeon).", "Together these used 4.0 vCPU-hours.", "Its runs, timed or not, include those on the perfect crystal, but not any shared ones behind its element's energy."]}}